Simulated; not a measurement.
{"formula": "Sr3MnN3", "space_group": "Cmcm", "property": "lattice thermal conductivity", "of": {"temperature_K": 300}, "method": {"name": "the phonons' Boltzmann equation with three-phonon, four-phonon and isotope scattering but none by spins, and wave-like tunnelling between branches, on forces from r²SCAN", "program": "The DFT code, phono3py 4.13 and FourPhonon 1.3, with our own scripts for the force constants", "known_error": "In our test of r²SCAN near 300 K on 44 crystals that are bonded in three dimensions, it lay typically 13% above single crystals' measured values and 50% above polycrystals', and one in ten was off by a factor of 2. None of those was a metal or a magnet, or held hydrogen."}, "notes": ["The crystal is taken as perfectly ordered, and any mixing of its elements on one kind of site, as in a solid solution, would usually lower the conductivity, and greatly if their masses differ widely.", "The conductivity is a mean over directions, for the perfect lattice as it is at 0 K, whether or not that survives to this temperature.", "The force constants were fitted to the forces in 100 randomly displaced supercells, with Born charges found by perturbation theory with PBEsol+U, on the crystal as relaxed in that, with a U of 3.9 eV on Mn.", "The forces are those of the antiferromagnetic state that was calculated, at 0 K. Heat that the spins carry is left out, and so is their scattering of phonons. That scattering would lower the lattice's part, above all where the spins are disordered. In our test at 300 K, MnF₂, MnO and MnTe, and NiO and Fe₂O₃ with a U, came out at 0.7 to 1.4 times their measured conductivities, but Cr₂O₃ at 3.4 times.", "The strongest bonds set the cubic forces' share, which says little of a loosely held atom.", "The carriers' medians are weighted by the heat that each mode carries, and that of the free path needn't be the product of the other two. These medians follow whichever modes still carry the heat, so more scattering can raise them.", "Branches are counted from the lowest at each wavevector.", "The phonons' mesh has 630 wavevectors, and a listed mode's share of the heat is that of all its equivalent wavevectors together. The modes nearest Γ also stand for the longer waves that the mesh misses, so their shares, and those of the lowest frequencies, depend on the mesh.", "Tunnelling between branches is in the conductivity, and is left out of the shares of the heat and of the medians.", "An element's sites are numbered in the order in which the structure lists them.", "The heat capacity and the diffusivity too are the vibrations' alone.", "Wavevectors q are in the reciprocal axes of the conventional cell. After ≡ comes the shortest equivalent one.", "The remaining notes are on the crystal's structure and ground state.", "r²SCAN can choose the wrong magnetic order, or give one to a crystal that really has none."], "caution": "The crystal's structure or ground state is in some doubt; see the notes after the results.", "values": {"conductivity_W_per_m_K": 4.2, "conductivity_by_axis_W_per_m_K": {"a": 3.6, "b": 4.1, "c": 4.9}, "isotopically_pure_conductivity_W_per_m_K": 4.2, "conductivity_in_100_nm_grains_W_per_m_K": 2.7, "conductivity_by_axis_within_one_100_nm_grain_W_per_m_K": {"a": 2.4, "b": 2.5, "c": 3.2}, "frequency_below_which_heat_is_carried_in_100_nm_grains_cm-1": {"50%": 75, "90%": 221}, "percent_of_heat_by_the_lowest_three_branches_in_100_nm_grains": 51, "lattice_thermal_diffusivity_mm2_per_s": 2.2, "isochoric_heat_capacity_MJ_per_m3_K": 1.95, "heat_carriers": {"median_free_path_nm": 36, "median_speed_km_per_s": 2.5, "median_lifetime_ps": 11, "percent_of_heat_capacity_that_carries_half_the_heat": 0.61}, "frequency_below_which_heat_is_carried_cm-1": {"50%": 50, "90%": 150}, "percent_of_heat_by_frequency_cm-1": {"0 to 50": 52, "50 to 100": 26, "100 to 150": 12, "150 to 200": 3, "200 to 250": 2, "250 to 300": 1, "over 300": 4}, "percent_of_heat_by_branch": {"1": 29, "2": 25, "3": 14, "4": 7, "5": 2, "6": 4, "7 to 42": 20}, "modes_that_carry_the_most_heat": [{"branch": 2, "at": "q = (0, 0, 1/9)", "equivalent_wavevectors": 2, "frequency_cm-1": 20, "speed_km_per_s": 2.9, "lifetime_ps": 240, "percent_of_heat": 5.4}, {"branch": 2, "at": "q = (0, 1/5, 0)", "equivalent_wavevectors": 2, "frequency_cm-1": 18, "speed_km_per_s": 2.9, "lifetime_ps": 260, "percent_of_heat": 5.3}, {"branch": 1, "at": "q = (1/7, 1/5, 0)", "equivalent_wavevectors": 4, "frequency_cm-1": 23, "speed_km_per_s": 2.7, "lifetime_ps": 130, "percent_of_heat": 3.8}, {"branch": 1, "at": "q = (1/7, 0, 0)", "equivalent_wavevectors": 2, "frequency_cm-1": 14, "speed_km_per_s": 2.5, "lifetime_ps": 300, "percent_of_heat": 3.6}, {"branch": 1, "at": "q = (0, 0, 1/9)", "equivalent_wavevectors": 2, "frequency_cm-1": 17, "speed_km_per_s": 2.5, "lifetime_ps": 160, "percent_of_heat": 2.8}, {"branch": 3, "at": "q = (1/7, 1/5, 1/9)", "equivalent_wavevectors": 8, "frequency_cm-1": 54, "speed_km_per_s": 4.8, "lifetime_ps": 14, "percent_of_heat": 2.4}, {"branch": 1, "at": "q = (1/7, 0, 1/9)", "equivalent_wavevectors": 4, "frequency_cm-1": 25, "speed_km_per_s": 2.8, "lifetime_ps": 58, "percent_of_heat": 2.0}, {"branch": 3, "at": "q = (0, 1/5, 1/9)", "equivalent_wavevectors": 4, "frequency_cm-1": 50, "speed_km_per_s": 5.2, "lifetime_ps": 15, "percent_of_heat": 1.8}], "heat_capacity_weighted_anharmonic_linewidth_percent_of_frequency": 2.3, "cubic_forces_at_classical_thermal_displacements_percent_of_harmonic": 16, "four_phonon_percent_of_heat_carrying_phonons_scattering": 9, "tunnelling_percent_of_conductivity": 5}, "structure": {"cell": {"a": 8.698, "b": 10.668, "c": 5.401}, "sites": [["Sr", "4c", 0, 0.1092, 0.25], ["Sr", "8g", 0.2065, 0.383, 0.25], ["Mn", "4c", 0, 0.7028, 0.25], ["N", "4c", 0, 0.8712, 0.25], ["N", "8g", 0.1837, 0.6303, 0.25]], "relaxed_in": "r²SCAN", "starting_structure": "a guess, made by putting other elements into another crystal's structure, and relaxing or resizing it with learned potentials"}, "ground_state": {"method": "r²SCAN", "program": "dft", "energy_above_hull_meV_per_atom": 16, "magnetic_order": "antiferromagnetic"}, "notes_on_the_results": {"notes": ["The conductivity would be 11% higher without four-phonon scattering, and 1% lower in the relaxation-time approximation.", "Our own correction for the longest sound waves, which phono3py's mesh samples poorly, gives 15% of the conductivity.", "The grains' walls are taken to scatter every phonon. The conductivity in grains includes 0.23 W/(m K) of tunnelling, which was calculated again with the walls' scattering added to the modes' widths. The values by axis within one grain include tunnelling.", "Tunnelling isn't calculated again for the mean values without four-phonon scattering and with one isotope of each element, but is held at 0.22 W/(m K).", "By the fitted force constants, the lowest optical mode at Γ is 55 cm⁻¹, with 94% of its kinetic energy on Sr (57% on Sr2 and 37% on Sr1); and the lowest mode of the waves that double the cell, at the zone-boundary point q = (1, 0, 0) ≡ (0, 1, 0), is 37 cm⁻¹, with 64% of its kinetic energy on Sr (62% on Sr2), 19% on Mn and 17% on N (15% on N2). Under 40 cm⁻¹ the fit can be off by tens of cm⁻¹, and can hide a weak instability. A mode can be low because its atoms are heavy, so these shares needn't show which atom is held most loosely.", "A separate calculation of its harmonic spectrum, by frozen waves, found no imaginary mode at its own wavevectors.", "The remaining notes are on the crystal's structure and ground state.", "The crystal lies 16 meV per atom above another structure of this formula, one from the Materials Project in space group P6_3/m.", "Without a U, the gap in r²SCAN of a compound with moments on an open d shell can be several times too narrow."]}, "run_times": {"this_property": ["Drawing of randomly displaced supercells: 2 s on 4 vCPUs (AMD EPYC).", "r²SCAN single point, 104 runs (spin-polarised): from 23 s (42 atoms, 18 k-points) to 4.0 min (70 atoms, 20 k-points) on 16 vCPUs, summing to 2.2 h.", "PBEsol+U single point, 14 runs (14 atoms, spin-polarised): from 9 s (24 k-points, light settings) to 38 s (48 k-points) on 4 vCPUs, summing to 5.3 min.", "PBEsol+U search for the lowest filling of the orbitals, 2 runs (14 atoms, 3×3×3 k-mesh, spin-polarised, light settings): 9 to 23 s each on 4 vCPUs.", "PBEsol+U relaxation (14 atoms, 90 k-points, spin-polarised, 5 steps): 25 s on 16 vCPUs (Intel Xeon).", "PBEsol+U single point with band energies, 3 runs (14 atoms, 180 k-points, spin-polarised): from 12 s (bands at 19 k-points) to 36 s (bands at 105 k-points) on 16 vCPUs, summing to 62 s.", "PBEsol+U DFPT permittivity and Born charges with their ground state (14 atoms, 180 k-points, further k-points of its own for the field's response, spin-polarised): 58 s on 16 vCPUs (AMD EPYC).", "phono3py and FourPhonon, phonon Boltzmann transport with three-phonon scattering and randomly sampled four-phonon processes, after a fit of force constants to given forces (14 atoms, 630 three-phonon q-points): 7.3 min on 16 vCPUs (AMD EPYC).", "Together these used 39 vCPU-hours."]}}